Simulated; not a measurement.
{"formula": "RhCu2Au", "space_group": "P4/mmm", "property": "magnetic ground state among collinear orders", "method": {"name": "r²SCAN", "program": "dft", "known_error": "On metals with no moment on V to Ni or in an f shell in our tests, it told rightly whether a magnet has a net moment or is an antiferromagnet in 4 of 7, gave moments to 7 of 18 that have no magnetic order, and made weak magnets' moments several times too large. Its competing phases and elements may have used any of our builds. Put on one zero, their energies agreed within 0.13 meV per atom in nine of ten, but about one magnetic run in fifty ended in another state."}, "notes": ["The moments are spins alone, and a site's is that within a sphere whose radius is about 0.4 of its atom's shortest bond.", "The values with spin–orbit coupling rest on a further run, with no atom moved and the spins started along c. All the others leave it out.", "The magnetic orders were compared without spin–orbit coupling, which is strong on Rh, and can change which is lowest."], "caution": "Some of these results are doubtful; see the notes after them.", "values": {"magnetic_order": "antiferromagnetic", "kind_of_order_is_decided_in_this_method": false, "net_moment_μB_per_formula_unit": 0.0, "site_moments_μB": {"Rh": [0.4, -0.4], "Cu": [0.07, -0.07]}, "with_spin_orbit": {"sizes_of_spin_moments_μB": {"Rh": 0.42}}, "without_it_on_the_same_k_points": {"sizes_of_spin_moments_μB": {"Rh": 0.44}}, "list_of_orders": [{"order": "the ground state's order (spins opposed in all of the Rh–Rh pairs at 5.89 Å)", "energy_meV_per_magnetic_atom": -1.9}, {"order": "parallel spins", "energy_meV_per_magnetic_atom": 0}, {"order": "no moments", "energy_meV_per_magnetic_atom": 7.1}]}, "structure": {"cell": {"a": 3.036, "c": 5.89}, "sites": [["Rh", "1a", 0, 0, 0], ["Cu", "2h", 0.5, 0.5, 0.2356], ["Au", "1b", 0, 0, 0.5]], "relaxed_in": "r²SCAN", "starting_structure": "a calculated one from the Alexandria database"}, "ground_state": {"method": "r²SCAN", "program": "dft", "energy_above_hull_meV_per_atom": 70}, "notes_on_the_results": {"notes": ["By their coarse meshes of k-points, the list's energies can be several meV off.", "The magnetic order is undecided, since the lowest states are too close to rank with confidence. One of them has a net moment of 0.5 μB per formula unit, and the values are for another. Spins are parallel out to 4.29 Å, and opposed in all of the Rh–Rh pairs at 5.89 Å and in none at 6.07 Å. The spins form alternating (001) layers, 5.9 Å apart. DFT often gives a metal weak moments that the real one lacks, so this one's may not be real.", "This is the lowest state found from seven collinear starts. The list's distances and energies, per Rh, are from rougher runs with fewer k-points, on the structure relaxed from parallel spins. With the full k-points, and relaxed only where that promised a gain, this state lies 0.5 meV per Rh below parallel spins. Relaxing this order promised next to no gain, so its structure is the one to which the parallel start relaxed."]}}